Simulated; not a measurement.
{"formula": "Li2AgGe", "space_group": "R-3m", "property": "surface energy and work function", "of": {"face": "(1 0 -1 1)", "terminations": ["half a plane of Li, with Li at 0.23 Å, Ag at 0.47 Å and Ge at 0.72 Å beneath it as cut", "half a plane of Li, with Ag at 0.24 Å and Ag at 0.51 Å beneath it as cut"]}, "method": {"name": "r²SCAN on a slab", "program": "dft", "known_error": "In our r²SCAN tests, work functions were 0.2 eV too low on average and up to 0.7 (37 faces of 16 crystals), and five elements' mean surface energies within 21% of measurement; compounds' are untested."}, "notes": ["The surface stress is rough: in our test on one face of a metal, it went from 0.8 to 1.9 N/m with the mesh and the thickness.", "The cut leaves half of one plane on each side, and a face that ends in a whole plane can have very different values.", "The slab's two sides differ, so its energy and stress are their means, and any pair of numbers is in the order of the terminations.", "The slab is bare and stoichiometric. A learned potential (PET-OMat) chose its cut and starting positions, from which r²SCAN relaxed it, with its middle held. A reconstruction may have been missed, and no other thickness was tried."], "caution": "The crystal's structure or ground state is in some doubt; see the notes after the results.", "structure": {"cell": {"a": 4.444, "c": 42.676}, "sites": [["Li", "6c", 0, 0, 0.0927], ["Li", "6c", 0, 0, 0.1542], ["Li", "6c", 0, 0, 0.3421], ["Li", "6c", 0, 0, 0.4034], ["Ag", "6c", 0, 0, 0.2805], ["Ag", "6c", 0, 0, 0.4649], ["Ge", "6c", 0, 0, 0.0297], ["Ge", "6c", 0, 0, 0.2166]], "relaxed_in": "r²SCAN", "starting_structure": "a measured one from the Crystallography Open Database", "slab": {"atoms": 96, "thickness_A": 11.5, "surface_cell": {"a": 8.89, "b": 14.45, "gamma": 98.8}}}, "values": {"mean_surface_energy_J_per_m2": 0.94, "work_function_eV": [3.49, 3.35], "mean_tensile_surface_stress_averaged_over_directions_N_per_m": 0.3, "outer_atoms_move_out_from_slab_middle_A": [{"Li": -0.29}, {"Li": -0.14}]}, "ground_state": {"method": "r²SCAN", "program": "dft", "energy_above_hull_meV_per_atom": 0, "magnetic_order": "none"}, "notes_on_the_results": {"notes": ["The cut breaks 18.9 Li–Ag (2.62 to 3.08 Å), 9.5 Li–Ge (2.72 to 3.02 Å), 9.5 Li–Li (2.62 to 2.78 Å) and 7.9 Ag–Ge (2.64 to 2.75 Å) bonds per nm², besides 7.1 Li–Ge (3.05 to 3.09 Å) contacts, for the two new faces together.", "Another cut of this face gives 0.92 J/m², as the mean of its two sides.", "The remaining notes are on the crystal's structure and ground state.", "Only estimates put some other structures of this formula higher, so one may still be lower. They rest partly on a stored DFT result in the DFT code's r²SCAN+rVV10, shifted by a fit to the scale of the DFT code's r²SCAN, and partly on a structure that a learned potential relaxed, and DFT didn't."]}, "run_times": {"this_property": ["The learned potential PET-OMat, first guess at the structure, which DFT may not use (16 atoms): 10 s on 4 vCPUs (AMD EPYC).", "The learned potential PET-OMat, screening and relaxations of candidate slabs, 4 runs: from 1.8 min (at most 112 atoms, 1 face) to 4.3 min (at most 112 atoms, 13 faces) on 16 vCPUs, summing to 12 min.", "r²SCAN relaxation in a fixed cell, 4 runs (cell with vacuum): from 10 s (16 atoms, 81 k-points, 5 steps) to 3.9 min (96 atoms, 15 k-points, 5 steps) on 16 vCPUs, summing to 6.2 min.", "r²SCAN single point (16 atoms, 169 k-points, cell with vacuum): 13 s on 4 vCPUs (AMD EPYC).", "r²SCAN single point, 7 runs: from 28 s (16 atoms, 845 k-points) to 3.8 min (48 atoms, 52 k-points, cell with vacuum) on 16 vCPUs, summing to 12 min.", "Together these used 7.9 vCPU-hours.", "These runs were for 4 cuts of its faces together."]}}